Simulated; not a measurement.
{"formula": "CaF2", "space_group": "Pnma", "property": "point defect", "of": {"defect": "Ca vacancy"}, "method": {"name": "r²SCAN supercell at one k-point, searched from several starting structures in PBEsol, corrected for its size, and set against HSE06's band edges", "program": "VASP 6.6.1, with our DFT code for the band edges and the permittivity, and pydefect 0.10.1 for the correction", "known_error": "This sort of defect wasn't checked systematically, but donors' levels deeper than 0.1 eV were 0.4 eV from measured ones on average, and anion vacancies' 0.6 eV, and localised holes were up to 0.8 eV too deep; formation energies were 0.5 eV off for Schottky and Frenkel pairs, nearly all in halides, and a like calculation of neutral oxygen vacancies was 0.8 eV off."}, "notes": ["Charges from +2 to −2 were calculated, in a supercell of 72 atoms whose images lie 9.8 Å apart. There, at one mean-value k-point, away from Γ, VASP relaxed 48 defect structures with PBEsol, and then, with r²SCAN, the best at each charge that the defect held. A relaxation stops, often at its first step in the second functional, once it is predicted to gain under 4 meV more in the first or 8 meV in the second, and that gain is counted. One that runs out of steps may have up to 50 meV left. The size correction (after Kumagai and Oba) uses a static permittivity of 10.0 to 11.6 by axis.", "Each charge's spin was chosen at a k-point that splits degenerate levels, and in PBEsol unless another came close there, so a higher one may be the true one. Only the nearest neighbours are listed, so longer bonds may be left out. HSE06 often makes so wide a gap too narrow, by a few tenths of an eV or, in the widest, by over 2 eV, so levels may lie further from one edge or both than is given, and one just inside the true gap may be missed. The edges' error also passes into the formation energies of charged states, and of those with a shallow or localised carrier.", "The remaining notes are on the crystal's structure and ground state.", "A real form can lie above another if it is made at high pressure or temperature. DFT can also misrank two forms, as r²SCAN puts rutile above anatase, and hcp Co above bcc.", "The gap of a halide in r²SCAN is typically 25 to 35% too narrow, by our tests."], "caution": "Some of these results are doubtful; see the notes after them.", "values": {"host_band_gap_eV": 10.02, "stable_charges": null, "transition_levels": [{"charges": "0/-1", "above_valence_band_eV": null, "below_conduction_band_eV": null}, {"charges": "-1/-2", "above_valence_band_eV": 3.1, "below_conduction_band_eV": 6.92, "kind": "hole localised at the defect"}], "formation_energy_with_fermi_level_at_valence_band_top_eV": {"0": null, "-1": 4.09, "-2": 7.19}, "formation_energy_with_fermi_level_in_mid_gap_eV": -2.83, "growth_for_these_energies": {"favours_the_defect": "most", "chemical_potentials_from_elements_at_0_K_eV": {"Ca": -10.45}, "in_equilibrium_with": ["F₂ gas at 1000 K and 1 bar"]}, "opposite_growth": {"chemical_potentials_from_elements_at_0_K_eV": {"Ca": 0.0}, "in_equilibrium_with": ["elemental Ca"], "adds_to_formation_energy_eV": 10.45}, "unpaired_electrons": {"-1": 1, "-2": 0}, "capture_of_a_carrier": {"charge_before": -1, "captures": "electron", "zero_phonon_line_eV": 6.92, "relaxation_energy_eV": 2.89, "mean_phonon_energy_meV": 49, "huang_rhys_factor": 58.6, "classical_barrier_to_nonradiative_capture_eV": 1.4, "emission_peak_if_radiative_eV": 4.03, "emission_width_at_300_K_eV": 1.03}}, "structure": {"cell": {"a": 5.927, "b": 3.563, "c": 6.972}, "sites": [["Ca", "4c", 0.2492, 0.25, 0.111], ["F", "4c", 0.3573, 0.25, 0.426], ["F", "4c", 0.479, 0.25, 0.8355]], "relaxed_in": "r²SCAN", "starting_structure": "a calculated one from the Materials Project"}, "ground_state": {"method": "r²SCAN", "program": "our DFT code", "energy_above_hull_meV_per_atom": 35, "magnetic_order": "none"}, "notes_on_the_results": {"notes": ["Aligned by the mean electrostatic potential, HSE06's valence-band top lies 1.04 eV below r²SCAN's, and its conduction-band bottom 0.25 eV above r²SCAN's, whose gap is 8.73 eV with the supercell's settings. Unless it is said below, a deep level stays put while those edges move, so its depth changes by that edge's shift.", "At the level (−1/−2) the hole is localised on a pair of F that were 2.90 Å apart. Its energy is taken from the orbital that it empties, in the distorted cell with that orbital filled, since r²SCAN would spread it out, and moves with the valence-band top from r²SCAN to HSE06.", "At a charge of −2, its 9 nearest F (at first 2.29 to 2.73 Å away) move by up to 0.3 Å outwards. At a charge of +2, with two unpaired electrons and 93% of the atoms' spin on four F, one F atom nearby moves 1.3 Å towards the site, and then has 1 F at 1.96 Å and 2 Ca at 2.30 Å, and two F have formed a bond of 1.57 Å. At a charge of −1 the defect has the localised hole. It is shared by two F, which close from 2.90 to 2.01 Å and hold 61% and 36% of its orbital.", "At a charge of 0 it or the atoms near it can rearrange, but the best such structure that was found seems to miss being stable by 0.60 eV (which isn't settled) where it comes nearest: one F atom nearby moves 1.2 Å towards the site, and then has 2 F at 1.66 to 1.79 Å, while one other F atom moves 0.8 Å.", "At a charge of −1 the defect can capture an electron from the conduction-band bottom, which frees 6.92 eV. The atoms then move, by 4.8 amu^½ Å in mass-weighted distance, and give 2.89 eV to phonons, so the emission peaks at 4.03 eV. Of that relaxation, 0.73 eV is the correction for the cell's size, mostly for the ions' polarisation beyond it. The motion and its forces are only those within the cell. By the forces that set off that motion, the phonons' mean energy is 49 meV, and so the Huang–Rhys factor is 59. That makes the band 0.89 eV wide at half its height in the cold, and 1.03 eV at 300 K. The two states' parabolas cross 1.4 eV up, which is the classical barrier to capture without light. Any error in HSE06's gap passes into these energies. Stiff modes rule the phonons' mean energy, so the Huang–Rhys factor is a lower bound. The electron is taken from its band's edge, though by this method it first traps itself in this crystal, by 0.62 eV, which would lower the zero-phonon line by as much. In our tests in GaN, this method's emission peaks were 0.15 to 0.9 eV too low.", "At a charge of 0 at least one starting structure didn't settle, or rearranged the whole cell, and is left out. At a charge of 0 or above, the vacancy's holes can bond the anions around it in many ways. So further starting structures brought those anions together, or moved one towards the empty site. The most promising new structures, if any, were also relaxed in r²SCAN, and count where it finds them clearly lower. A still lower one isn't ruled out.", "This method gives each carrier all of its band edge's move from r²SCAN to HSE06, or none of it, though a carrier may really take a part. Carriers that several atoms near the defect share are given none, which may leave the calculated state too low at a charge of +2. So the energy at a charge of +2 turns on that, and isn't settled. That leaves the list of stable charges and the level (+2/−1) unsettled.", "These further numbers aren't settled. A state at a charge of +1 isn't counted, since this method can't put a further, loosely held hole on the same footing as the trapped first one. If it is counted, then by r²SCAN's own states, at +2, +1, 0, −1 and −2, without the trapped one, (+2/0) lies 0.84 eV above the valence-band top, the metastable (+2/+1) lies 1.00 eV above the valence-band top and (0/−1) lies 1.28 eV above the valence-band top.", "By this method a hole also traps itself in the perfect crystal, by 1.85 eV, so no more than the rest of its depth binds it to the defect. Whether a charge more positive than 0 is stable isn't known, since that turns on an energy that this method can't give.", "These numbers aren't settled, and are only for information. The charges that came out stable are +2, −1 and −2. With the Fermi level at the valence-band top, the formation energy came out at 2.45 eV at a charge of +2 and 3.87 eV or less at 0. A bound isn't a run's energy, but that of the next charge with a weakly bound carrier added. Counted from the valence-band top, the runs put the level (+2/−1) at 0.55 eV.", "F₂ is taken as no richer than at 1000 K and 1 bar, and all else is at 0 K. With the Fermi level less than 6.42 eV below the conduction-band bottom its energy is below zero, so it would form until it had pushed the Fermi level back.", "The remaining notes are on the crystal's structure and ground state.", "The crystal lies 35 meV per atom above another structure of this formula, a measured one (COD 2300449) in space group Fm-3m."]}, "run_times": {"this_property": ["Our DFT code, r²SCAN single point (12 atoms, 60 k-points): 6 s on 4 vCPUs (AMD EPYC).", "Our DFT code, HSE06 single point (12 atoms, 32 k-points): 14 s on 16 vCPUs (AMD EPYC).", "Our DFT code, r²SCAN single point with band energies (12 atoms, 160 k-points, bands at 4 k-points): 9 s on 4 vCPUs (AMD EPYC).", "Our DFT code, r²SCAN DFPT Γ-point phonons, permittivity and Born charges with their ground state (12 atoms, 60 k-points, further k-points of its own for the field's response): 15 s on 16 vCPUs (AMD EPYC).", "pydefect, finite-size charge corrections, 44 runs: 2 to 21 s each on 4 vCPUs, summing to 2.5 min.", "Its runs, timed or not, include those on the perfect crystal, and any on an element, but not those behind its hull of competing phases."]}}